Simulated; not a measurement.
{"formula": "In6S7", "space_group": "P2_1/m", "property": "relaxed structure and ground state", "method": {"name": "B3LYP", "program": "dft", "in_general": "The crystal is relaxed with density functional theory in a plane-wave PAW code, using B3LYP, a hybrid functional that was fitted to molecules, with a fifth of exact exchange, with spin. DFT starts from a learned potential's guess (PET-MAD or PET-OMat) where that lies near the starting structure, and from the starting structure too where the guess goes far. A few collinear magnetic orders are tried wherever a moment survives, and the relaxation keeps the starting symmetry unless such an order lowers it. All this is at 0 K, for perfectly ordered crystals, without zero-point energy, spin–orbit coupling, a Hubbard U or long-range dispersion forces. Here r²SCAN relaxes each crystal first and searches its magnetic orders. B3LYP then relaxes it again on a coarser k-mesh, and its energy is corrected to the usual mesh by the change that r²SCAN shows between the two. In HSE06, where we tested it, that leaves an error of about 2 meV per atom in an insulator, and up to 20 in a metal. Where both functionals give a crystal no moments and a gap of over 0.15 eV, and r²SCAN shows that the coarser mesh displaces its structure, that is corrected in the same way."}, "structure": {"cell": {"a": 9.369, "b": 3.982, "c": 18.017, "beta": 102.65}, "sites": [["In", "2e", 0.0252, 0.25, 0.0991], ["In", "2e", 0.0904, 0.25, 0.6308], ["In", "2e", 0.3307, 0.25, 0.968], ["In", "2e", 0.4976, 0.25, 0.782], ["In", "2e", 0.6398, 0.25, 0.4514], ["In", "2e", 0.8258, 0.25, 0.6827], ["S", "2e", 0.1161, 0.25, 0.857], ["S", "2e", 0.1758, 0.25, 0.5059], ["S", "2e", 0.2198, 0.25, 0.2341], ["S", "2e", 0.5346, 0.25, 0.0861], ["S", "2e", 0.5673, 0.25, 0.5875], ["S", "2e", 0.7356, 0.25, 0.3215], ["S", "2e", 0.8322, 0.25, 0.9647]], "relaxed_in": "B3LYP", "starting_structure": "a measured one from the Crystallography Open Database", "before_relaxation": {"space_group": "P2_1/m", "cell": {"a": 9.09, "b": 3.887, "c": 17.192, "beta": 101.95}, "sites": [["In", "2e", 0.0213, 0.25, 0.1044], ["In", "2e", 0.0662, 0.25, 0.6214], ["In", "2e", 0.3281, 0.25, 0.9682], ["In", "2e", 0.4704, 0.25, 0.7747], ["In", "2e", 0.6447, 0.25, 0.4535], ["In", "2e", 0.8181, 0.25, 0.6889], ["S", "2e", 0.1174, 0.25, 0.8461], ["S", "2e", 0.1654, 0.25, 0.4947], ["S", "2e", 0.2403, 0.25, 0.2283], ["S", "2e", 0.5359, 0.25, 0.0895], ["S", "2e", 0.5562, 0.25, 0.5906], ["S", "2e", 0.7563, 0.25, 0.3257], ["S", "2e", 0.8311, 0.25, 0.9675]]}}, "values": {"volume_Å3_per_atom": 25.23, "density_g_per_cm3": 4.62, "formation_energy_eV_per_atom": -0.629, "band_gap_eV": 1.61, "least_direct_gap_eV": 1.61, "magnetic_order": "none"}, "measured": ["Measured at an unlisted temperature: a = 9.090 Å, b = 3.887 Å, c = 17.192 Å and β = 101.95° (Hogg and Duffin, Acta Crystallographica 23, 111, 1967; COD 2310405). The relaxed volume is 10.4% larger. In the measured cell, the relaxed fractional coordinates put every atom within 0.26 Å of its measured place."], "notes_on_the_results": {"notes": ["Relaxed In₆S₇: space group P2_1/m, 26 atoms in the primitive cell, 25.23 Å³ per atom, 4.62 g/cm³", "Neighbours: In1, In3 and In5 have 6 S at 2.51 to 2.93 Å. In2 and In6 have 3 S at 2.55 to 2.64 Å and 1 In at 2.83 Å [InS₃, with angles of 90, 98, 100 and 101°]. In4 has 7 S at 3.17 to 3.70 Å [2 more S at 4.02 to 4.09 Å]. S1 has 3 In (1 at 2.51 and 2 at 2.61 Å). S2 has 3 In (1 at 2.55 and 2 at 2.64 Å). S3 has 5 In (2 at 2.58, 1 at 2.70 and 2 at 3.38 Å). S4 has 5 In (1 at 2.53, 2 at 2.65 and 2 at 3.17 Å). S5 has 5 In (4 at 2.64 to 2.76 and 1 at 3.70 Å). S6 has 5 In (2 at 2.60, 1 at 2.68 and 2 at 3.23 Å). S7 has 5 In (1 at 2.69, 2 at 2.78 and 2 at 2.93 Å).", "Formation energy: −0.629 eV per atom, from tetragonal In (space group I4/mmm) and orthorhombic S₈ (space group Fddd).", "Magnetism: no moments.", "r²SCAN had relaxed the crystal to 23.43 Å³ per atom.", "Band gap (B3LYP): 1.61 eV, direct, at the zone-boundary point k = (0, 0, 0.5). On this structure r²SCAN's gap is 0.85 eV, and direct. Here k is in the reciprocal axes of the conventional cell."]}, "run_times": {"this_calculation": ["The learned potential PET-MAD, first guess at the structure, which DFT may not use (26 atoms): 12 s on 4 vCPUs (Intel Xeon).", "r²SCAN single point, 2 runs (26 atoms): 10 s (16 k-points, spin-polarised) and 10 s (64 k-points) on 16 vCPUs (AMD EPYC).", "r²SCAN single point (26 atoms, 18 k-points): 11 s on 4 vCPUs (AMD EPYC).", "r²SCAN relaxation, 2 runs (26 atoms): 17 s (72 k-points, 2 steps) and 21 s (36 k-points, 8 steps) on 16 vCPUs (AMD EPYC).", "B3LYP relaxation (26 atoms, 18 k-points, 10 steps): 3.8 min on 32 vCPUs (AMD EPYC).", "r²SCAN single point with band energies, 2 runs (26 atoms, 40 k-points): 37 s (bands at 18 k-points) and 39 s (bands at 85 k-points) on 16 vCPUs (Intel Xeon).", "B3LYP single point (26 atoms, 18 k-points): 38 s on 32 vCPUs (Intel Xeon).", "B3LYP single point with band energies (26 atoms, 18 k-points, bands at 3 k-points): 57 s on 32 vCPUs (AMD EPYC).", "Together these used 3.5 vCPU-hours."]}}